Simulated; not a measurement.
{"formula": "In2Cr3F8", "space_group": "P-1", "property": "band gap", "method": {"name": "HSE06, without phonons or spin–orbit coupling", "program": "dft", "known_error": "In our tests on 44 magnetic insulators of 3d metals, HSE06 missed the measured gap, mostly an edge of absorption, by 0.7 eV on average, and was usually too wide."}, "notes": ["Whether the gap is direct is judged in the zone of the magnetic cell, which is twice as large as the crystal's primitive cell and folds its bands.", "Excitations within a partly filled d shell can absorb light far below this gap.", "HSE06 with spin–orbit coupling isn't set up here for magnets.", "Spin–orbit coupling, which is left out, may change this gap.", "The remaining notes are on the crystal's structure and ground state.", "r²SCAN+U+rVV10 can choose the wrong magnetic order, or give one to a crystal that really has none."], "caution": "The crystal's structure or ground state is in some doubt; see the notes after the results.", "structure": {"cell": {"a": 5.44, "b": 5.856, "c": 7.681, "alpha": 66.29, "beta": 84.86, "gamma": 77.6}, "sites": [["In", "2i", 0.0996, 0.678, 0.5995], ["Cr", "1a", 0, 0, 0], ["Cr", "2i", 0.4672, 0.2513, 0.0614], ["F", "2i", 0.203, 0.8902, 0.8048], ["F", "2i", 0.1727, 0.3642, 0.9003], ["F", "2i", 0.3339, 0.8628, 0.1306], ["F", "2i", 0.2896, 0.3027, 0.2722]], "relaxed_in": "r²SCAN+U+rVV10 (U = 1 eV on Cr)", "starting_structure": "a calculated one from the Alexandria database"}, "values": {"band_gap_eV": 2.7, "gap_type": "indirect", "least_direct_gap_eV": 2.79, "band_gap_with_spin_orbit_eV": null, "sizes_of_the_largest_moments_within_atomic_spheres_μB": {"Cr": 3.15}}, "ground_state": {"method": "r²SCAN+U+rVV10", "program": "dft", "energy_above_hull_meV_per_atom": 148, "band_gap_eV": 1.67, "magnetic_order": "antiferromagnetic"}, "notes_on_the_results": {"notes": ["The remaining notes are on the crystal's structure and ground state.", "The crystal's relaxation moved far from the starting structure.", "The lowest calculated mixture of competing phases rests on the fitted energy of Cr, with which that metal's compounds are usually off by 0.1 eV for each of its atoms, and seldom by over 0.3. Alloys and other metal-rich compounds of Cr are left out in r²SCAN+U+rVV10, and one of them might lower the mixture."]}, "run_times": {"this_property": ["HSE06 single point with band energies (26 atoms, 24 k-points, bands at 6 k-points, spin-polarised): 52 s on 32 vCPUs (AMD EPYC)."]}}